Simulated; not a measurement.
{"formula": "Y2RuRh", "space_group": "P4/mmm", "property": "plasma frequency and Fermi velocity", "method": {"name": "r²SCAN", "program": "The DFT code and BoltzTraP2 26.3.1", "known_error": "In our tests on 28 metals, its plasma frequencies missed the measured ones by 13% in the median and were mostly too high, most of all in the magnets Fe and FeSn, at 1.7 and 2.6 times the measured."}, "notes": ["BoltzTraP2 interpolated the bands from 600 irreducible k-points. The sums over the Fermi surface are at 300 K, without spin–orbit coupling. The plasma frequency is Drude's, unscreened. All electrons are taken to have one mean free path λ, which isn't calculated. Correlations that make electrons heavier are left out."], "values": {"plasma_frequency_eV": 5.63, "rms_fermi_velocity_1e5_m_per_s": 7.15, "resistivity_times_mean_free_path_1e-16_ohm_m2": 12.0, "lowest_plasma_frequency_eV": 5.61, "highest_plasma_frequency_eV": 5.66, "resistivity_times_mean_free_path_along_best_axis_1e-16_ohm_m2": 11.6, "resistivity_times_mean_free_path_along_worst_axis_1e-16_ohm_m2": 12.2}, "structure": {"cell": {"a": 3.408, "c": 6.781}, "sites": [["Y", "2g", 0, 0, 0.2467], ["Ru", "1c", 0.5, 0.5, 0], ["Rh", "1d", 0.5, 0.5, 0.5]], "relaxed_in": "r²SCAN", "starting_structure": "a calculated one from the Open Quantum Materials Database"}, "ground_state": {"method": "r²SCAN", "program": "dft", "energy_above_hull_meV_per_atom": 3, "magnetic_order": "none"}, "notes_on_the_results": {"notes": ["The plasma frequency is 5.61 eV in the ab plane and 5.66 along c, with a root mean square of 5.63. On their own k-mesh, these sums have 0.47 states per eV and atom at the Fermi level.", "The resistivity times λ is 12.2 × 10⁻¹⁶ Ω m² in the ab plane and 11.6 along c, with a harmonic mean of 12.0."]}, "run_times": {"this_property": ["r²SCAN single point with band energies, 5 runs (4 atoms, 512 k-points): from 8 s (bands at 105 k-points) to 14 s (bands at 320 k-points) on 4 vCPUs (AMD EPYC), summing to 55 s.", "BoltzTraP2, band interpolation and Boltzmann transport, 3 runs (4 atoms, 5 bands): from 15 s (600 irreducible k-points) to 17 s (105 irreducible k-points) on 4 vCPUs (Intel Xeon), summing to 48 s.", "Together these used 6.9 vCPU-minutes."]}}